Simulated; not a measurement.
{"formula": "CaS", "space_group": "Fm-3m", "property": "the optical frequencies, with the atoms that move in each", "method": {"name": "lattice dynamics at Γ, starting from the crystal as relaxed in r²SCAN", "program": "our DFT code", "run_in": "r²SCAN", "as_run": ["Our DFT code calculated the vibrations at Γ by perturbation theory in r²SCAN, for the relaxed crystal."], "in_general": "The harmonic frequencies at the zone centre of the primitive cell are calculated in the ground state's own method and magnetic order, for a metal or an insulator. They leave out the longitudinal shift, anharmonicity and the rest of the zone, so they can't show that a crystal is stable. Against 15 or more crystals' measurements, r²SCAN's and HSE06's highest frequency was typically 2 or 3% off, more if soft. Our DFT code gives the force constants, or VASP the forces on displaced atoms, from which our own scripts take them. The scripts impose the crystal's symmetry and the acoustic sum rule, and find the modes."}, "notes": ["Our DFT code calculated the vibrations at Γ by perturbation theory in r²SCAN, for the relaxed crystal."], "structure": {"cell": {"a": 5.696}, "sites": [["Ca", "4a", 0, 0, 0], ["S", "4b", 0.5, 0.5, 0.5]], "relaxed_in": "r²SCAN", "starting_structure": "a measured one from the Crystallography Open Database"}, "values": {"lowest_optical_vibration_at_Γ_in_cm⁻¹": 228, "highest_vibration_at_Γ_without_the_longitudinal_shift_in_cm⁻¹": 228}, "notes_on_the_results": {"notes": ["Optical vibrations at Γ in cm⁻¹: 228 (×3). Its kinetic energy is 56% S and 44% Ca. In a polar crystal these are the transverse frequencies.", "Each element's frequency in cm⁻¹, if one of its atoms moved in every primitive cell, all in step, with the other atoms held, as a root mean square over sites and directions: Ca 152 and S 170. The root mean square of all the frequencies at Γ, with the three acoustic ones as zero, is 161 cm⁻¹."]}, "run_times": {"this_calculation": ["Our DFT code, r²SCAN DFPT Γ-point phonons with their ground state (2 atoms, 6×6×6 k-mesh): 11 s on 4 vCPUs (Intel Xeon)."]}}